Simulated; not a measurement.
{"formula": "CdSiAsP", "space_group": "I2_12_12_1", "property": "surface energy and band edges", "of": {"face": "(0 1 1)", "terminations": ["As, with Cd at 0.60 Å beneath it as cut", "Cd, with P at 0.93 Å beneath it as cut"]}, "method": {"name": "r²SCAN on a slab", "program": "dft"}, "notes": ["The cut breaks 5.7 Cd–P (2.59 Å), 2.8 Cd–As (2.63 Å) and 2.8 Si–As (2.35 Å) bonds per nm², for the two new faces together.", "The slab's two sides differ, so its energy and stress are their means, and any pair of numbers is in the order of the terminations.", "The slab is bare and stoichiometric. A learned potential (PET-OMat) chose its cut.", "The remaining notes are on the crystal's structure and ground state.", "The gap in r²SCAN is typically 20 to 30% too narrow, by our tests."], "caution": "Some of these results are doubtful; see the notes after them.", "values": {"mean_surface_energy_J_per_m2": null, "ionisation_energy_eV": null, "electron_affinity_eV": null}, "structure": {"cell": {"a": 5.766, "b": 5.846, "c": 10.705}, "sites": [["Cd", "4c", 0, 0.25, 0.1173], ["Si", "4c", 0, 0.25, 0.6208], ["As", "4a", 0.2884, 0, 0.25], ["P", "4b", 0.25, 0.5485, 0]], "relaxed_in": "r²SCAN", "starting_structure": "a calculated one, made by putting other elements into a structure from the Materials Project or the Crystallography Open Database and relaxing it with the learned potential PET-OMat", "slab": {"atoms": 32, "thickness_A": 20.5, "surface_cell": {"a": 5.77, "b": 6.75, "gamma": 64.7}}}, "ground_state": {"method": "r²SCAN", "program": "dft", "energy_above_hull_meV_per_atom": 6, "magnetic_order": "none"}, "notes_on_the_results": {"notes": ["As cut, the slab has an electric field inside, from a polar cut or from charge that passes between its sides, and it wasn't relaxed. Another termination of this face needn't have one. Such a field tilts a slab's levels, and makes its energy depend on its thickness. So its figures are unreliable, and none is given as a value."], "on_the_method": {"known_error": "None applies, since it gives no value."}}, "run_times": {"this_property": ["The learned potential PET-OMat, first guess at the structure, which DFT may not use (8 atoms): 16 s on 4 vCPUs (Intel Xeon).", "The learned potential PET-OMat, screening and relaxations of candidate slabs, 3 runs (at most 128 atoms): from 59 s (1 face) to 4.7 min (14 faces) on 16 vCPUs (Intel Xeon), summing to 7.3 min.", "r²SCAN single point, 14 runs: from 13 s (16 atoms, 105 k-points) to 2.3 min (32 atoms, 90 k-points, cell with vacuum) on 16 vCPUs (AMD EPYC), summing to 13 min.", "r²SCAN single point, 6 runs: from 7 s (8 atoms, 54 k-points) to 38 s (24 atoms, 9 k-points, cell with vacuum) on 4 vCPUs (AMD EPYC), summing to 2.1 min.", "r²SCAN relaxation in a fixed cell, 6 runs (cell with vacuum): from 26 s (24 atoms, 9 k-points, 6 steps) to 1.8 min (64 atoms, 8 k-points, 7 steps) on 16 vCPUs (AMD EPYC), summing to 6.0 min.", "r²SCAN single point with band energies, 3 runs (cell with vacuum): from 67 s (40 atoms, 9 k-points, bands at 20 k-points) to 2.9 min (64 atoms, 15 k-points, bands at 18 k-points) on 16 vCPUs (AMD EPYC), summing to 6.9 min.", "r²SCAN single point with band energies, 2 runs (8 atoms, bands at 1 k-point): 7 s (48 k-points) and 8 s (75 k-points) on 4 vCPUs (AMD EPYC).", "HSE06 single point with band energies (8 atoms, 75 k-points, bands at 5 k-points): 32 s on 16 vCPUs (AMD EPYC).", "HSE06 single point, 2 runs (cell with vacuum): 3.4 min (24 atoms, 4 k-points) and 29 min (48 atoms, 6 k-points) on 16 vCPUs (AMD EPYC).", "Together these used 18 vCPU-hours.", "These runs were for 5 cuts of its faces together."]}}